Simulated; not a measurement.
{"formula": "CeFe4P12", "space_group": "Im-3", "property": "cell", "units": {"volume": "Å³ per atom", "a": "Å"}, "notes": ["A calculated cell leaves out zero-point and thermal expansion, unless its method names them.", "The starting structure is a calculated one from the Materials Project, with 17 atoms in the primitive cell.", "The ground states with a U are in PBE+U (U = 3.5 eV on Fe).", "Each ground state has the lowest of a few collinear magnetic orders, which needn't be the real crystal's.", "A method without structure_from relaxed the crystal itself. Its time sums all of its runs on this crystal, with any search of magnetic orders. A method with structure_from starts from that ground state, whose runs its time leaves out, and so does one with relaxed_again_from, which then relaxes the crystal by its own method. Runs on elements and free atoms, which many crystals share, are mostly left out too. Machines differ, so like runs' times can differ severalfold. K-points are counted before symmetry."], "calculated": {"the local density approximation": [{"method": "LDA", "program": "our DFT code", "values": {"volume": 13.21, "a": 7.657}, "magnetic_order": "none", "vCPU_hours": 0.53, "longest_run": "Our DFT code, LDA single point (17 atoms, 6×6×6 k-mesh, spin-polarised, light settings): 79 s on 4 vCPUs (Intel Xeon)"}], "GGAs": [{"method": "AM05", "program": "VASP 6.6.1", "values": {"volume": 13.29, "a": 7.674}, "magnetic_order": "none"}, {"method": "BLYP", "program": "our DFT code", "values": {"volume": 14.82, "a": 7.958}, "magnetic_order": "none", "vCPU_hours": 2.2, "longest_run": "Our DFT code, BLYP single point (17 atoms, 5×5×5 k-mesh, spin-polarised, light settings): 2.6 min on 16 vCPUs (Intel Xeon)"}, {"method": "PBE", "program": "VASP 6.6.1", "values": {"volume": 13.9, "a": 7.79}, "magnetic_order": "none"}, {"method": "PBE", "program": "our DFT code", "values": {"volume": 13.89, "a": 7.787}, "magnetic_order": "none", "vCPU_hours": 0.56, "longest_run": "Our DFT code, PBE single point (34 atoms, 54 k-points, spin-polarised, light settings): 1.9 min on 4 vCPUs (Intel Xeon)"}, {"method": "PBEsol", "program": "our DFT code", "values": {"volume": 13.44, "a": 7.703}, "magnetic_order": "none", "vCPU_hours": 0.44, "longest_run": "Our DFT code, PBEsol single point (34 atoms, 54 k-points, spin-polarised, light settings): 83 s on 4 vCPUs (Intel Xeon)"}, {"method": "PBEsol", "program": "VASP 6.6.1", "values": {"volume": 13.45, "a": 7.704}, "magnetic_order": "none"}, {"method": "revPBE", "program": "our DFT code", "values": {"volume": 14.07, "a": 7.82}, "magnetic_order": "none", "vCPU_hours": 0.51, "longest_run": "Our DFT code, revPBE single point (34 atoms, 54 k-points, spin-polarised, light settings): 85 s on 4 vCPUs (Intel Xeon)"}, {"method": "RPBE", "program": "our DFT code", "values": {"volume": 14.13, "a": 7.833}, "magnetic_order": "none", "vCPU_hours": 0.67, "longest_run": "Our DFT code, RPBE single point (17 atoms, 5×5×5 k-mesh, spin-polarised, light settings): 3.2 min on 4 vCPUs (Intel Xeon)"}, {"method": "PBEsol, at 300 K with vibrations, on the crystal relaxed again in that", "program": "Our DFT code; the learned potential PET-OMat", "relaxed_again_from": "r²SCAN", "calculation": "quasi-harmonic phonons", "notes": ["Learned potentials only chose its wavevectors and screened its stability."], "values": {"volume": 13.56}, "details": {"volume": "and 13.44 without them"}, "vCPU_hours": 0.74, "longest_run": "Our DFT code, PBEsol relaxation (17 atoms, 5×5×5 k-mesh, 5 steps): 34 s on 4 vCPUs (Intel Xeon)"}], "GGAs with dispersion forces": [{"method": "BEEF-vdW", "program": "VASP 6.6.1", "values": {"volume": 13.95, "a": 7.799}, "magnetic_order": "none"}, {"method": "optB86b-vdW", "program": "VASP 6.6.1", "values": {"volume": 13.79, "a": 7.769}, "magnetic_order": "none"}, {"method": "optB88-vdW", "program": "VASP 6.6.1", "values": {"volume": 14.11, "a": 7.829}, "magnetic_order": "none"}, {"method": "PBE+D3", "program": "our DFT code", "values": {"volume": 13.42, "a": 7.698}, "magnetic_order": "none", "vCPU_hours": 0.64, "longest_run": "Our DFT code, PBE+D3 single point (34 atoms, 54 k-points, spin-polarised, light settings): 78 s on 4 vCPUs (Intel Xeon)"}, {"method": "rev-vdW-DF2", "program": "VASP 6.6.1", "values": {"volume": 13.82, "a": 7.775}, "magnetic_order": "none"}, {"method": "revPBE+D3", "program": "our DFT code", "values": {"volume": 13.14, "a": 7.645}, "magnetic_order": "none", "vCPU_hours": 0.62, "longest_run": "Our DFT code, revPBE+D3 single point (17 atoms, 6×6×6 k-mesh, spin-polarised, light settings): 82 s on 4 vCPUs (Intel Xeon)"}, {"method": "rVV10", "program": "VASP 6.6.1", "values": {"volume": 14.37, "a": 7.877}, "magnetic_order": "none"}, {"method": "vdW-DF-cx", "program": "VASP 6.6.1", "values": {"volume": 13.62, "a": 7.737}, "magnetic_order": "none"}, {"method": "vdW-DF2", "program": "VASP 6.6.1", "values": {"volume": 15.38, "a": 8.056}, "magnetic_order": "none"}, {"method": "vdW-DF3-opt2", "program": "VASP 6.6.1", "values": {"volume": 13.77, "a": 7.766}, "magnetic_order": "none"}], "meta-GGAs": [{"method": "LAK", "program": "VASP 6.6.1", "values": {"volume": 14.11, "a": 7.828}, "magnetic_order": "ferrimagnetic"}, {"method": "MS2", "program": "VASP 6.6.1", "values": {"volume": 13.67, "a": 7.746}, "magnetic_order": "ferrimagnetic"}, {"method": "OFR2", "program": "VASP 6.6.1", "values": {"volume": 13.72, "a": 7.756}, "magnetic_order": "none"}, {"method": "revTPSS", "program": "VASP 6.6.1", "values": {"volume": 13.49, "a": 7.711}, "magnetic_order": "none"}, {"method": "r²SCAN", "program": "our DFT code", "values": {"volume": 13.75, "a": 7.761}, "magnetic_order": "none", "vCPU_hours": 0.21, "longest_run": "Our DFT code, r²SCAN single point (17 atoms, 4×4×4 k-mesh, spin-polarised): 58 s on 4 vCPUs (AMD EPYC)"}, {"method": "r²SCAN", "program": "VASP 6.6.1", "values": {"volume": 13.73, "a": 7.757}, "magnetic_order": "none"}, {"method": "r²SCAN+D3", "program": "our DFT code", "values": {"volume": 13.53, "a": 7.72}, "magnetic_order": "none", "vCPU_hours": 0.41, "longest_run": "Our DFT code, r²SCAN+D3 single point (17 atoms, 4×4×4 k-mesh, spin-polarised): 4.1 min on 4 vCPUs (Intel Xeon)"}, {"method": "r²SCAN+D4", "program": "our DFT code", "values": {"volume": 13.61, "a": 7.735}, "magnetic_order": "none", "vCPU_hours": 0.41, "longest_run": "Our DFT code, r²SCAN+D4 single point (17 atoms, 4×4×4 k-mesh, spin-polarised): 4.1 min on 4 vCPUs (Intel Xeon)"}, {"method": "r²SCAN+rVV10", "program": "our DFT code", "values": {"volume": 13.66, "a": 7.745}, "magnetic_order": "none", "vCPU_hours": 0.42, "longest_run": "Our DFT code, r²SCAN+rVV10 single point (17 atoms, 4×4×4 k-mesh, spin-polarised): 2.6 min on 4 vCPUs (Intel Xeon)"}, {"method": "r²SCAN-L", "program": "VASP 6.6.1", "values": {"volume": 13.97, "a": 7.802}, "magnetic_order": "none"}, {"method": "r²SCAN, at 300 K with vibrations", "program": "Our DFT code; the learned potential PET-OMat", "structure_from": "r²SCAN", "calculation": "quasi-harmonic phonons", "notes": ["Learned potentials only chose its wavevectors and screened its stability."], "values": {"volume": 13.88}, "details": {"volume": "and 13.75 without them"}, "vCPU_hours": 3.6, "longest_run": "Our DFT code, r²SCAN single point (34 atoms, 108 k-points): 3.3 min on 16 vCPUs (Intel Xeon)"}], "functionals with a Hubbard U": [{"method": "PBE+U", "program": "our DFT code", "values": {"volume": 13.92, "a": 7.793}, "magnetic_order": "none", "vCPU_hours": 16, "longest_run": "Our DFT code, PBE+U relaxation (17 atoms, 6×6×6 k-mesh, spin-polarised, 7 steps): 19 min on 16 vCPUs (Intel Xeon)"}], "hybrid functionals": [{"method": "B3LYP", "program": "our DFT code", "values": {"volume": 14.36, "a": 7.875}, "magnetic_order": "ferrimagnetic", "vCPU_hours": 3.1, "longest_run": "Our DFT code, B3LYP relaxation (17 atoms, 32 k-points, spin-polarised, 5 steps): 3.8 min on 16 vCPUs (AMD EPYC)"}, {"method": "HSE06", "program": "our DFT code", "values": {"volume": 13.59, "a": 7.731}, "magnetic_order": "ferrimagnetic", "vCPU_hours": 4.0, "longest_run": "Our DFT code, HSE06 single point (17 atoms, 32 k-points, spin-polarised): 4.9 min on 16 vCPUs (Intel Xeon)"}, {"method": "HSE06+D3", "program": "our DFT code", "values": {"volume": 13.03, "a": 7.622}, "magnetic_order": "ferrimagnetic", "vCPU_hours": 3.2, "longest_run": "Our DFT code, HSE06+D3 relaxation (17 atoms, 32 k-points, spin-polarised, 5 steps): 3.9 min on 16 vCPUs (AMD EPYC)"}, {"method": "HSEsol", "program": "our DFT code", "values": {"volume": 13.25, "a": 7.666}, "magnetic_order": "ferrimagnetic", "vCPU_hours": 3.5, "longest_run": "Our DFT code, HSEsol relaxation (17 atoms, 32 k-points, spin-polarised, 7 steps): 4.6 min on 16 vCPUs (AMD EPYC)"}, {"method": "PBE0", "program": "our DFT code", "values": {"volume": 13.56, "a": 7.724}, "magnetic_order": "ferrimagnetic", "vCPU_hours": 3.5, "longest_run": "Our DFT code, PBE0 relaxation (17 atoms, 32 k-points, spin-polarised, 5 steps): 5.0 min on 16 vCPUs (AMD EPYC)"}, {"method": "r²SCAN0", "program": "our DFT code", "values": {"volume": 13.62, "a": 7.736}, "magnetic_order": "ferrimagnetic", "vCPU_hours": 4.2, "longest_run": "Our DFT code, r²SCAN0 relaxation (17 atoms, 32 k-points, spin-polarised, 6 steps): 5.8 min on 16 vCPUs (AMD EPYC)"}, {"method": "r²SCANh", "program": "our DFT code", "values": {"volume": 13.63, "a": 7.739}, "magnetic_order": "ferrimagnetic", "vCPU_hours": 3.4, "longest_run": "Our DFT code, r²SCANh relaxation (17 atoms, 32 k-points, spin-polarised, 4 steps): 3.9 min on 16 vCPUs (AMD EPYC)"}]}, "without_a_value": [{"methods": ["r²SCAN in ABINIT"], "why": "Our set-up doesn't run it."}, {"methods": ["SCAN in VASP"], "why": "Our set-up doesn't run it."}, {"methods": ["AFQMC on the volume, on r²SCAN in our DFT code"], "why": "Our set-up doesn't run it: The RPA that corrects AFQMC could outlast the 20 hours that a run is given here. That limit goes by the cell's volume and electrons, the number of its symmetry operations, and an estimate of its k-mesh, which changes in steps, so that a slightly larger cell can be within it. It is reached sooner with the d shell of Ce or Fe."}]}